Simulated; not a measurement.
{"formula": "In12SnBi7", "space_group": "R-3", "property": "orbital make-up of the electronic states", "method": {"name": "r²SCAN+rVV10, with Löwdin's projections of the states", "program": "our DFT code", "known_error": "In our tests on 61 crystals, our DFT code and VASP agreed within 0.05 eV on a centre and 1 point on a share nine times in ten, but another choice of orbitals often changes a share by 10 to 60% of itself, and typically moves a centre by 0.1 eV, or by 0.3 for an early metal's d and 0.7 for a metal's p."}, "notes": ["Our DFT code projects the states on free atoms' orbitals, made orthogonal by Löwdin's method, and our own script averages over energy, so counts and shares are approximate.", "A shell's centre is the mean energy of the middle 80% of its filled states, over all its element's atoms, and its marks are the means around their 10% and 90% points. Its count includes its share of the bonds, so a formally empty shell has one too.", "Energies are from the Fermi level, and states are counted down to −17 eV. A shell may have gaps between its marks, so its centre is a mean and needn't be a level. Weight in a distant band can pull a mark far out, and the centre too.", "Densities of states are of both spins, and are converged to about 5%, except beside narrow peaks and in dips. Those at the Fermi level are averaged over about 0.1 eV, so beside a steep edge they take in its tail.", "The rest of the states lies in shells that aren't named, such as most elements' outer s, or in no orbital, as between the atoms.", "These states are calculated without spin–orbit coupling, which would split Bi 6p, In 5p and Sn 5p."], "caution": "The crystal's structure or ground state is in some doubt; see the notes after the results.", "structure": {"cell": {"a": 14.826, "c": 9.021}, "sites": [["In", "18f", 0.0753, 0.2483, 0.4671], ["In", "18f", 0.0213, 0.2535, 0.1336], ["Sn", "3a", 0, 0, 0], ["Bi", "3b", 0, 0, 0.5], ["Bi", "18f", 0.0311, 0.1945, 0.808]], "relaxed_in": "r²SCAN+rVV10", "starting_structure": "a calculated one from the Alexandria database"}, "values": {"filled_shells": {"In 5s": {"electrons_per_atom": 1.3, "centre_eV": -4.73, "lower_mark_eV": -8.0, "upper_mark_eV": -1.1}, "In 5p": {"electrons_per_atom": 1.7, "centre_eV": null, "lower_mark_eV": null, "upper_mark_eV": -0.7}, "Sn 5s": {"electrons_per_atom": 1.7, "centre_eV": -6.44, "lower_mark_eV": -9.4, "upper_mark_eV": -1.7}, "Sn 5p": {"electrons_per_atom": 2.2, "centre_eV": null, "lower_mark_eV": null, "upper_mark_eV": -0.8}, "Bi 6s": {"electrons_per_atom": 1.8, "centre_eV": -10.64, "lower_mark_eV": -11.9, "upper_mark_eV": -4.9}, "Bi 6p": {"electrons_per_atom": 3.1, "centre_eV": -2.53, "lower_mark_eV": -6.3, "upper_mark_eV": -0.5}}, "states_at_the_fermi_level_per_eV_per_atom": 0.41, "mean_states_per_eV_per_atom_in_ranges_from_the_fermi_level": {"−1.5 to 0 eV": 0.55, "−0.3 to 0 eV": 0.45, "0 to 0.3 eV": 0.39, "0 to 1.5 eV": 0.45}, "shares_at_the_fermi_level_percent": {"Bi 6p": 47, "In 5p": 29, "In 5s": 15, "Sn 5p": 3, "Bi 6s": 2, "Sn 5s": 1, "the rest": 2}, "states_at_the_fermi_level_per_eV_per_atom_of_its_element": {"In 5s": 0.1, "In 5p": 0.2, "Sn 5s": 0.11, "Sn 5p": 0.25, "Bi 6s": 0.026, "Bi 6p": 0.55}}, "ground_state": {"method": "r²SCAN+rVV10", "program": "our DFT code", "energy_above_hull_meV_per_atom": 70, "magnetic_order": "none"}, "notes_on_the_results": {"notes": ["Part of In 5p lies far down, among the s bands, which pull its lower mark down to −10.2 eV, and can pull its centre too, which comes out at −3.69 eV, so neither is given as a value.", "Part of Sn 5p lies far down, among the s bands, which pull its lower mark down to −9.7 eV, and can pull its centre too, which comes out at −3.15 eV, so neither is given as a value.", "Within 1.5 eV of the Fermi level the density of states, per eV and atom and averaged over about 0.1 eV, is highest (0.63) at −0.90 eV. Within 1.5 eV of the Fermi level it is lowest (0.38) at +0.20 eV.", "The remaining notes are on the crystal's structure and ground state.", "The crystal's relaxation moved far from the starting structure."]}, "run_times": {"this_property": ["Our DFT code, r²SCAN+rVV10 single point with density of states (20 atoms, 5×5×5 k-mesh, 9×9×9 k-mesh for the density of states): 2.2 min on 16 vCPUs (Intel Xeon)."]}}